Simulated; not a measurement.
{"formula": "SrHfTeO6", "space_group": "P-31c", "property": "elastic stiffness", "method": {"name": "r²SCAN, from the stresses under strains of about 1% with the atoms relaxed, at 0 K", "program": "dft", "known_error": "In our tests of r²SCAN on semiconductors and insulators without moments, the bulk modulus was typically 6% from the measured one (167 crystals), and the shear modulus 4%, mostly too high (57)."}, "notes": ["The constants are the independent ones, in Voigt's notation, with x along a and y in the plane of a and b.", "The first three moduli are a polycrystal's, as Hill's means of Reuss's and Voigt's bounds, and they give the sound speeds and the Debye temperature. The hydrostatic bulk modulus is a single crystal's, in the limit of zero pressure. The minimum conductivity is Cahill's estimate of what vibrations alone would carry in the same solid fully disordered, at high temperature, and isn't the crystal's.", "An elastically stable crystal can still have unstable vibrations.", "The values leave out spin–orbit coupling.", "The remaining notes are on the crystal's structure and ground state.", "The gap in r²SCAN is typically 20 to 30% too narrow, by our tests."], "structure": {"cell": {"a": 5.388, "c": 10.554}, "sites": [["Sr", "2b", 0, 0, 0], ["Hf", "2c", "1/3", "2/3", 0.25], ["Te", "2d", "2/3", "1/3", 0.25], ["O", "12i", 0.0217, 0.3886, 0.6468]], "relaxed_in": "r²SCAN", "starting_structure": "a calculated one from the Alexandria database"}, "values": {"bulk_modulus_GPa": 97.3, "shear_modulus_GPa": 46.4, "young_modulus_GPa": 120, "poisson_ratio": 0.29, "elastically_stable": true, "elastic_constants_GPa": {"C11": 228, "C12": 113, "C13": 53.3, "C33": 95.8, "C44": 40.7, "C15": 14.4}, "density_g_per_cm3": 6.13, "hydrostatic_bulk_modulus_GPa": 84.5, "bulk_modulus_bounds_GPa": [84.5, 110], "shear_modulus_bounds_GPa": [42.9, 49.9], "universal_anisotropy_index": 1.1, "bulk_over_shear_modulus": 2.1, "young_moduli_along_x_y_z_GPa": [153, 153, 79.2], "linear_compressibilities_along_x_y_z_per_TPa": [1.57, 1.57, 8.69], "longitudinal_sound_speed_km_per_s": 5.1, "transverse_sound_speed_km_per_s": 2.75, "mean_sound_speed_km_per_s": 3.07, "debye_temperature_K": 373, "minimum_lattice_thermal_conductivity_W_per_m_K": 0.98}, "ground_state": {"method": "r²SCAN", "program": "dft", "energy_above_hull_meV_per_atom": 12, "magnetic_order": "none"}, "run_times": {"this_property": ["r²SCAN relaxation in a fixed cell for the elastic constants, 5 runs (18 atoms, 75 k-points): from 6 s (1 step) to 19 s (6 steps) on 16 vCPUs (AMD EPYC), summing to 71 s."]}}